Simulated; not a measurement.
{"title": "On HfF₄(100), one Hf atom takes 1 CF₃COO in exchange for the surface's halide", "sort": "ligand exchange", "process": "A model of a step in thermal atomic layer etching. Materials and reagents are varied systematically, so this pair needn't be a known or workable etch.", "surface": "HfF₄(100). The reacting atom is one of the top Hf atoms, chosen for its low coordination. It starts with 6 F as neighbours, of which 1 F is terminal.", "notation": "Each energy is that of its equation's right side less the left, so it's negative where energy is released. What isn't in square brackets is a gas.", "series": [{"series": "On fluorides and fluorinated surfaces, a metal atom takes 1 CF₃COO in exchange for the surface's halide", "what_changes": "the surface", "here": "HfF₄(100)"}, {"series": "On HfF₄(100), one Hf atom takes 1 of an anionic ligand in exchange for the surface's halide", "what_changes": "the ligand", "here": "CF₃COO"}, {"series": "On HfF₄(100), one Hf atom takes one CF₃COO after another", "what_changes": "their number", "here": 1}], "method": {"slab": "The slab was cut from the crystal, at r²SCAN+rVV10's lattice, as a stoichiometric and nonpolar one whose ending the learned potential PET-MAD chose. Both its sides were relaxed in r²SCAN+rVV10 before its lowest atoms were held. For this record DFT relaxed all but the 54 held atoms of the slab's 160 (Hf₃₂F₁₂₈), in a periodic cell of 12.51 by 12.51 Å at 104° (1.52 nm²) that is 32.5 Å high.", "dft": "Plane-wave PAW DFT in our DFT code, with a cutoff of 570 eV (around which the plane waves fade out), the Γ point alone, Gaussian smearing of 0.02 eV and a dipole correction. Each gas is one molecule in a box, at the same cutoff. Structures were converged on r²SCAN+rVV10's own forces, to 0.03 eV/Å unless a doubt says otherwise, by our optimiser, in which a learned potential only chooses the next point. Each energy is then a single point with a search for lower electronic states, magnetic ones included. The values in HSE06-D3(BJ), rev-vdW-DF2, RPBE and ωB97M-V are such single points on r²SCAN+rVV10's structures, and not those methods' own minima or saddles. RPBE has no dispersion term, so can put a state that dispersion binds, as it does a large adsorbed molecule, far too high.", "search": "Each changed surface was searched with the potential PET-MAD-S 1.6, learned from r²SCAN without spin, with D3(BJ) added, in 144 to 480 relaxations from random starts, short hot dynamics, ligands placed anew and hops of anions. Only forms in which every ligand is whole and bonded to the reacting atom, and no other metal atom has moved by over 1.6 Å, were counted. Those counts include a deeper search, from new starts and with more moves of anions, for the surface without its Hf atom and 4 F. For the surface with 1 CF₃COO on its Hf atom and 1 F fewer, DFT also relaxed a form that was found from another start, or on the matching slab of Zr. The vacancy was also searched without the limit on moves, which gained 0.1 eV at most. Molecules' shapes and spins were searched with the learned potential OrbMol-v2. DFT relaxed the lowest one or few of each, and its own lowest is given. A lower form may exist.", "crystal": "The bulk crystal is HfF₄ in the space group C2/c, relaxed in r²SCAN+rVV10, with a 3×3×4 mesh of k-points."}, "known_errors": ["This sort missed our check against the temperatures at which chlorosilanes and TiCl₄ begin to etch fluoride powders, which tests only an order. Over 17 cases, the energy of an atom's whole removal from one flat face in r²SCAN+rVV10 put 28 of 38 like pairs (74%) in the measured order, where the mark was 75% and chance gives 50%. Those cases rest on seven slabs, and no other ligand or sort of surface was tested.", "A search with twice the effort and another seed led DFT to a form of one of the changed surfaces over 0.1 eV lower in 11 of 46 repeated cases (by up to 1.33 eV). Those repeats were made without any deeper search. On halides, slabs with 1.5 to 2.1 times the atoms changed 12 cases' energies by 0.076 eV on average (2.1% of their mean size), and by at most 0.22. VASP, on the same structures and where it found the same total moments, changed 26 cases' energies by 0.035 eV on average (1.3% of their mean size), and by at most 0.18. A finer k-mesh changed 24 cases' energies by 0.007 eV on average (0.2% of their mean size), and by at most 0.08.", "With two or more ligands on the atom, one search alone can miss a far lower form. ", "Molecules and crystals passed our check of the changes between like cases, against measured or tabulated enthalpies, which include the vibrations that these energies lack. r²SCAN+rVV10's mean errors, with their shares of the enthalpies' mean size, were 0.17 eV (5%) for 19 sublimations of halides, 0.10 eV (9%) for 13 gaseous dimers and adducts, 0.31 eV (33%) for 9 gas reactions that each exchange two to four F for Cl (half of it from InF₃ alone) and 0.33 eV (35%) for 4 reactions that form gaseous acetylacetonates. In the first two groups its values mostly lie above the enthalpies. On r²SCAN+rVV10's structures the four shares were 4, 8, 50 and 52% in HSE06-D3(BJ); 11, 10, 39 and 46% in rev-vdW-DF2; 43, 42, 41 and 53% in RPBE; 4, 5, 35 and 24% in ωB97M-V.", "Energies are electronic ones, extrapolated to no smearing, with no zero-point, thermal or entropy terms and no spin–orbit coupling. They hold for this slab and coverage, and the slab's size wasn't varied for this case.", "These are differences between minima. No barrier was calculated, nor any decomposition of the ligands, and each gas is the one written molecule, though some would condense or form larger ones."], "values": [{"quantity": "energy to take up the last ligand from its acid", "definition": "[the starting surface] + CF₃COOH → [the surface with 1 CF₃COO on its Hf atom and 1 F fewer] + HF", "eV": {"r²SCAN+rVV10": -0.49, "HSE06-D3(BJ)": -0.43, "rev-vdW-DF2": -0.28, "RPBE": 0.42, "ωB97M-V": -0.51}, "agreement": "The 4 methods with dispersion agree on the sign, and span 0.23 eV, or 47% of r²SCAN+rVV10's value. RPBE, without dispersion, has the opposite sign to r²SCAN+rVV10."}, {"quantity": "energy for the atom to leave with its ligands", "definition": "[the surface with 1 CF₃COO on its Hf atom and 1 F fewer] → [the surface without its Hf atom and 4 F] + HfF₃(CF₃COO)", "eV": {"r²SCAN+rVV10": 4.38, "HSE06-D3(BJ)": 3.92, "rev-vdW-DF2": 3.28, "RPBE": 0.84, "ωB97M-V": 4.42}, "agreement": "The 4 methods with dispersion agree on the sign, and span 1.14 eV, or 26% of r²SCAN+rVV10's value. RPBE, without dispersion, has the same sign as r²SCAN+rVV10."}, {"quantity": "energy for the atom to leave as its plain halide", "definition": "[the starting surface] → [the surface without its Hf atom and 4 F] + HfF₄", "eV": {"r²SCAN+rVV10": 3.65, "HSE06-D3(BJ)": 3.23, "rev-vdW-DF2": 2.69, "RPBE": 0.81, "ωB97M-V": 3.69}, "agreement": "The 4 methods with dispersion agree on the sign, and span 1.00 eV, or 27% of r²SCAN+rVV10's value. RPBE, without dispersion, has the same sign as r²SCAN+rVV10."}, {"quantity": "energy of the whole removal from this site", "definition": "[the starting surface] + CF₃COOH → [the surface without its Hf atom and 4 F] + HfF₃(CF₃COO) + HF", "eV": {"r²SCAN+rVV10": 3.89, "HSE06-D3(BJ)": 3.48, "rev-vdW-DF2": 3.0, "RPBE": 1.25, "ωB97M-V": 3.91}, "agreement": "The 4 methods with dispersion agree on the sign, and span 0.91 eV, or 23% of r²SCAN+rVV10's value. RPBE, without dispersion, has the same sign as r²SCAN+rVV10."}, {"quantity": "energy of the whole removal from the bulk crystal", "definition": "[one Hf atom's share of the bulk crystal] + CF₃COOH → HfF₃(CF₃COO) + HF", "eV": {"r²SCAN+rVV10": 2.96, "HSE06-D3(BJ)": 2.64, "rev-vdW-DF2": 2.29, "RPBE": 0.93, "ωB97M-V": 3.0}, "agreement": "The 4 methods with dispersion agree on the sign, and span 0.71 eV, or 24% of r²SCAN+rVV10's value. RPBE, without dispersion, has the same sign as r²SCAN+rVV10."}], "states": {"about": "All of these are r²SCAN+rVV10's, unless a key names another method. An atom's number is its place in the cell, and a bonded neighbour is any atom within about 1.3 times the sum of the covalent radii. A slab's gap and edges are those of the whole thin slab at its k-points, surface states and underside included, so they aren't the material's own. Where a molecule has no bound empty level, its LUMO is a state of its box. The dipole is the whole cell's, and is positive where its positive end is on top. Numbers differ from state to state. Positions are those of the reacting atom, its ligands and their bonded neighbours, or of the atoms around a vacancy, with the vacuum along +z.", "each": [{"state": "the starting surface", "formula": "Hf₃₂F₁₂₈", "bonded_neighbours_Å": {"Hf30": "F148 1.87, F128 2.01, F134 2.02, F117 2.02, F139 2.04, F109 2.11"}, "bonds_that_tie_it_to_the_surface_Å": {"Hf30": [2.01, 2.02, 2.02, 2.04, 2.11]}, "bader_charges_e": {"Hf30": 2.91}, "gap_eV": {"r²SCAN+rVV10": 6.05, "HSE06-D3(BJ)": 7.61}, "band_edges_from_the_vacuum_eV": {"r²SCAN+rVV10": {"highest_filled": -10.83, "lowest_empty": -4.78}, "HSE06-D3(BJ)": {"highest_filled": -11.99, "lowest_empty": -4.38}}, "dipole_e_Å": 0.0, "positions_Å": "Hf30 4.20 6.51 17.83; F109 5.38 6.00 16.17; F117 4.10 4.52 18.15; F128 5.95 7.34 18.35; F134 3.69 8.34 17.14; F139 2.76 6.08 16.46; F148 3.32 6.80 19.46"}, {"state": "the surface with 1 CF₃COO on its Hf atom and 1 F fewer", "formula": "Hf₃₂C₂O₂F₁₃₀", "other_starts_relaxed_by_dft_lie_higher_by_eV": [0.34, 0.51, 0.54, 0.8], "bonded_neighbours_Å": {"Hf30": "F147 1.87, F117 2.08, F134 2.08, F139 2.10, F128 2.10, F109 2.11, O160 2.16"}, "bonds_that_tie_it_to_the_surface_Å": {"Hf30": [2.08, 2.08, 2.1, 2.1, 2.11]}, "ligands'_bonds_to_metal_atoms_Å": ["CF₃COO: O160–Hf30 2.16, O166–Hf21 2.11"], "rise_from_its_starting_place_Å": 0.02, "bader_charges_e": {"Hf30": 2.92, "O160": -1.26, "O166": -1.25, "sum over the ligands": -0.69}, "gap_eV": {"r²SCAN+rVV10": 5.16, "HSE06-D3(BJ)": 6.56}, "band_edges_from_the_vacuum_eV": {"r²SCAN+rVV10": {"highest_filled": -9.83, "lowest_empty": -4.67}, "HSE06-D3(BJ)": {"highest_filled": -10.83, "lowest_empty": -4.27}}, "dipole_e_Å": 0.09, "positions_Å": "Hf21 7.67 8.72 17.86; Hf30 4.28 6.54 17.85; F109 5.44 6.01 16.18; F117 3.87 4.52 18.13; F128 5.70 8.09 17.90; F134 3.45 8.27 17.06; F139 2.84 6.01 16.42; F147 3.32 6.92 19.42; O160 5.94 5.78 19.00; C161 7.07 6.09 19.44; C162 7.52 5.41 20.76; F163 8.84 5.25 20.79; F164 7.16 6.23 21.76; F165 6.93 4.24 20.92; O166 7.88 6.92 18.95"}, {"state": "CF₃COOH", "formula": "C₂HO₂F₃", "bonded_neighbours_Å": {"H1": "O2 0.97"}, "bader_charges_e": {"H1": 0.61, "O8": -1.18}}, {"state": "HF", "formula": "HF", "bonded_neighbours_Å": {"H1": "F2 0.92"}, "bader_charges_e": {"H1": 0.72, "F2": -0.72}}, {"state": "the surface without its Hf atom and 4 F", "formula": "Hf₃₁F₁₂₄", "other_starts_relaxed_by_dft_lie_higher_by_eV": [0.05, 0.13, 0.31], "bonded_neighbours_Å": {"F136": "Hf30 1.91", "F115": "Hf24 1.88", "Hf21": "F126 1.88, F138 1.89, F108 2.01, F109 2.11, F125 2.13, F112 2.14", "Hf24": "F115 1.88, F140 1.89, F141 2.03, F116 2.07, F121 2.11, F130 2.13", "Hf29": "F143 1.86, F129 2.03, F123 2.05, F128 2.06, F127 2.06, F137 2.08", "Hf22": "F52 2.02, F50 2.03, F112 2.04, F53 2.04, F45 2.08, F118 2.08, F111 2.09", "F126": "Hf21 1.88", "Hf25": "F139 1.88, F131 1.91, F122 2.13, F141 2.14, F117 2.15, F114 2.16, F108 2.20"}, "gap_eV": {"r²SCAN+rVV10": 5.8, "HSE06-D3(BJ)": 7.39}, "dipole_e_Å": -0.1, "positions_Å": "Hf21 -1.84 -3.47 17.81; Hf22 -2.16 -6.42 15.01; Hf24 2.93 2.53 17.92; Hf25 -0.41 0.39 17.89; Hf29 2.57 10.26 16.90; F115 2.97 4.06 19.01; F126 -1.27 -4.56 19.22; F136 2.88 6.15 16.21"}, {"state": "HfF₃(CF₃COO)", "formula": "HfC₂O₂F₆", "bonded_neighbours_Å": {"Hf1": "F2 1.88, F3 1.88, F4 1.89, O11 2.17, O5 2.26, C6 2.55"}, "bader_charges_e": {"Hf1": 2.77, "F2": -0.68, "F3": -0.68, "F4": -0.69, "O5": -1.22, "O11": -1.22}, "homo_lumo_gap_eV": {"r²SCAN+rVV10": 6.02, "HSE06-D3(BJ)": 7.47}, "positions_Å": "Hf1 10.65 8.03 8.26; F2 11.28 8.92 9.80; F3 11.83 8.17 6.81; F4 10.74 6.21 8.74; O5 9.39 9.78 7.58; C6 8.39 9.02 7.60; C7 6.99 9.53 7.22; F8 6.53 8.82 6.19; F9 7.02 10.81 6.89; F10 6.16 9.36 8.26; O11 8.52 7.80 7.94"}, {"state": "HfF₄", "formula": "HfF₄", "bonded_neighbours_Å": {"Hf1": "F5 1.89, F2 1.89, F4 1.89, F3 1.89"}, "bader_charges_e": {"Hf1": 2.78, "F5": -0.69}}]}, "run_times": ["r²SCAN+rVV10 relaxation in our DFT code, with the learned potential PET-MAD choosing the steps, 14 runs (155 to 166 atoms): 59 to 275 s each on 16 vCPUs (AMD EPYC, Intel Xeon).", "r²SCAN+rVV10 single point in our DFT code, with a search for lower electronic states, 14 runs (155 to 166 atoms): 144 to 677 s each on 16 vCPUs (AMD EPYC, AMD EPYC 9755, Intel Xeon).", "search for low forms with the learned potential PET-MAD and D3(BJ), 3 runs (155 to 166 atoms): 1,809 to 5,680 s each on 16 vCPUs (AMD EPYC, Intel Xeon).", "search for low forms with the learned potential PET-MAD and D3(BJ), 3 runs (155 to 160 atoms): 2,916 to 3,122 s each on 32 vCPUs (AMD EPYC).", "rev-vdW-DF2 single point in our DFT code, with a search for lower electronic states, 4 runs (155 to 166 atoms): 68 to 250 s each on 16 vCPUs (AMD EPYC, Intel Xeon 6975P-C).", "RPBE single point in our DFT code, with a search for lower electronic states, 4 runs (155 to 166 atoms): 55 to 128 s each on 16 vCPUs (AMD EPYC, Intel Xeon 6975P-C).", "HSE06-D3(BJ) single point in our DFT code, with a search for lower electronic states, 2 runs (155 to 160 atoms): 26 to 29 s each on one H200.", "ωB97M-V single point in our DFT code, with a search for lower electronic states, 2 runs (155 to 160 atoms): 72 to 75 s each on one H200.", "HSE06-D3(BJ) single point in our DFT code, with a search for lower electronic states, 2 runs (155 to 166 atoms): 26 to 33 s each on one H100.", "ωB97M-V single point in our DFT code, with a search for lower electronic states, 2 runs (155 to 166 atoms): 77 to 90 s each on one H100.", "search for a molecule's low forms with the learned potential OrbMol-v2, 4 runs (2 to 11 atoms): 16 to 22 s each on 8 vCPUs (AMD EPYC, Intel Xeon).", "r²SCAN+rVV10 relaxation of a molecule in our DFT code, with the learned potential OrbMol-v2 choosing the steps, 4 runs (2 to 11 atoms): 12 to 32 s each on 16 vCPUs (AMD EPYC).", "r²SCAN+rVV10 single point of a molecule in our DFT code, with a search for lower electronic states, 3 runs (2 to 8 atoms): 32 to 57 s each on 8 vCPUs (AMD EPYC).", "rev-vdW-DF2 single point of a molecule in our DFT code, with a search for lower electronic states, 3 runs (2 to 8 atoms): 18 to 27 s each on 8 vCPUs (AMD EPYC).", "RPBE single point of a molecule in our DFT code, with a search for lower electronic states, 3 runs (2 to 8 atoms): 9 to 14 s each on 8 vCPUs (AMD EPYC).", "HSE06-D3(BJ) single point of a molecule in our DFT code, with a search for lower electronic states, 2 runs (5 to 8 atoms): 11 to 15 s each on one H200.", "ωB97M-V single point of a molecule in our DFT code, with a search for lower electronic states (8 atoms): 19 s on one H200.", "HSE06-D3(BJ) single point of a molecule in our DFT code, with a search for lower electronic states (2 atoms): 19 s on 8 vCPUs (AMD EPYC).", "ωB97M-V single point of a molecule in our DFT code, with a search for lower electronic states (2 atoms): 66 s on 8 vCPUs (AMD EPYC).", "r²SCAN+rVV10 single point of a molecule in our DFT code, with a search for lower electronic states (11 atoms): 69 s on 16 vCPUs (AMD EPYC).", "rev-vdW-DF2 single point of a molecule in our DFT code, with a search for lower electronic states (11 atoms): 55 s on 16 vCPUs (Intel Xeon).", "RPBE single point of a molecule in our DFT code, with a search for lower electronic states (11 atoms): 47 s on 16 vCPUs (Intel Xeon).", "HSE06-D3(BJ) single point of a molecule in our DFT code, with a search for lower electronic states (11 atoms): 54 s on 16 vCPUs (AMD EPYC).", "ωB97M-V single point of a molecule in our DFT code, with a search for lower electronic states (11 atoms): 168 s on 16 vCPUs (AMD EPYC).", "ωB97M-V single point of a molecule in our DFT code, with a search for lower electronic states (5 atoms): 17 s on one H100.", "r²SCAN+rVV10 single point of the bulk crystal in our DFT code, with a search for lower electronic states (30 atoms): 32 s on 16 vCPUs (AMD EPYC).", "rev-vdW-DF2 single point of the bulk crystal in our DFT code, with a search for lower electronic states (30 atoms): 13 s on 16 vCPUs (AMD EPYC).", "RPBE single point of the bulk crystal in our DFT code, with a search for lower electronic states (30 atoms): 12 s on 16 vCPUs (AMD EPYC).", "HSE06-D3(BJ) single point of the bulk crystal in our DFT code, with a search for lower electronic states (30 atoms): 26 s on one H200.", "ωB97M-V single point of the bulk crystal in our DFT code, with a search for lower electronic states (30 atoms): 43 s on one H200."]}